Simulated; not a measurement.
{"formula": "CaMgIn4S8", "space_group": "R3m", "property": "Seebeck coefficient against doping and temperature", "of": {"carriers": "holes"}, "method": {"name": "Boltzmann equation at a constant relaxation time, on HSE06's bands with spin–orbit coupling, as our own script fitted them to its levels and r²SCAN's", "program": "The DFT code and BoltzTraP2 26.3.1", "known_error": "In our only tests with gaps over 1 eV in r²SCAN, on three oxides and TiCoSb, whose gaps reach 2.2 eV, it fell short of all 14 measured coefficients, typically by a third."}, "notes": ["BoltzTraP2 interpolated the bands from 118 k-points that symmetry leaves distinct, and misses further points near the edges by about 4 meV.", "Each mass is that of one parabolic band with as many holes and the same conductivity or Seebeck coefficient.", "The values without an axis are for grains of all orientations side by side.", "While one sign of carrier conducts, the coefficient depends on how the relaxation time changes with energy, and not on its length. The second set of values has scattering in proportion to the density of states, which in doped crystals missed measurements by more, nearly always falling short, and sometimes had the wrong sign.", "Doping only moves the Fermi level in the static crystal's bands, which is crude at 10²¹ per cm³. Phonon drag and polarons are left out, and whether the crystal can be so doped or so heated isn't calculated."], "caution": "Some of these results are doubtful; see the notes after them.", "values": {"net_doping_per_cm3": [1e+18, 1e+19, 1e+20, 1e+21], "seebeck_coefficient_microvolt_per_K": {"300 K": [577, 385, 229, 131], "600 K": [763, 566, 372, 198], "900 K": [827, 630, 433, 243]}, "seebeck_coefficient_with_scattering_by_density_of_states_microvolt_per_K": {"300 K": [444, 249, 80, -2], "600 K": [607, 410, 218, 71], "900 K": [604, 502, 308, 137]}, "seebeck_coefficient_by_axis_microvolt_per_K": {"a": {"300 K": [574, 381, 227, 126], "600 K": [757, 559, 366, 192], "900 K": [821, 624, 426, 236]}, "c": {"300 K": [587, 394, 235, 146], "600 K": [778, 581, 387, 213], "900 K": [841, 645, 447, 256]}}, "conductivity_over_relaxation_time_1e18_per_ohm_m_s": {"300 K": [0.017, 0.16, 1.4, 9.7], "600 K": [0.0091, 0.091, 0.89, 7.6], "900 K": [0.0068, 0.068, 0.68, 6.3]}, "conductivity_over_relaxation_time_by_axis_1e18_per_ohm_m_s": {"a": {"300 K": [0.018, 0.18, 1.5, 10], "600 K": [0.0096, 0.096, 0.93, 7.9], "900 K": [0.007, 0.07, 0.69, 6.3]}, "c": {"300 K": [0.013, 0.13, 1.2, 8.1], "600 K": [0.0081, 0.081, 0.79, 7.1], "900 K": [0.0065, 0.065, 0.65, 6.1]}}, "undoped_seebeck_coefficient_microvolt_per_K": {"900 K": -765}, "undoped_seebeck_coefficient_with_scattering_by_density_of_states_microvolt_per_K": {"900 K": -792}, "undoped_seebeck_coefficient_by_axis_microvolt_per_K": {"a": {"900 K": -760}, "c": {"900 K": -775}}, "undoped_conductivity_over_relaxation_time_1e18_per_ohm_m_s": {"900 K": 0.00085}, "undoped_conductivity_over_relaxation_time_by_axis_1e18_per_ohm_m_s": {"a": {"900 K": 0.00082}, "c": {"900 K": 0.00091}}, "undoped_carriers_of_each_sign_per_cm3": {"900 K": 5100000000000000.0}, "fermi_level_below_the_valence_band_top_eV": {"300 K": [-0.1, -0.04, 0.03, 0.12], "600 K": [-0.3, -0.18, -0.06, 0.07], "900 K": [-0.53, -0.35, -0.17, 0.01]}, "conductivity_mass_in_electron_masses": {"300 K": [1.7, 1.7, 2.0, 2.9], "600 K": [3.1, 3.1, 3.2, 3.7], "900 K": [4.1, 4.1, 4.2, 4.5]}, "seebeck_mass_in_electron_masses": {"300 K": [1.9, 2.0, 2.6, 5.1], "600 K": [4.0, 4.1, 4.2, 4.7], "900 K": [4.5, 4.5, 4.5, 4.6]}, "highest_power_factor_over_relaxation_time_1e10_W_per_m_K2_s": {"300 K": 17, "600 K": 30, "900 K": 37}, "doping_at_that_power_factor_per_cm3": {"300 K": 1e+21, "600 K": 1e+21, "900 K": 1e+21}, "seebeck_coefficient_at_that_power_factor_microvolt_per_K": {"300 K": 131, "600 K": 198, "900 K": 243}, "gap_of_these_bands_eV": 1.52}, "structure": {"cell": {"a": 7.781, "c": 18.93}, "sites": [["Ca", "3a", 0, 0, 0], ["Mg", "3a", 0, 0, 0.3747], ["In", "3a", 0, 0, 0.7592], ["In", "9b", 0.1617, 0.8383, 0.2141], ["S", "3a", 0, 0, 0.1391], ["S", "3a", 0, 0, 0.623], ["S", "9b", 0.1537, 0.8463, 0.4651], ["S", "9b", 0.1844, 0.8156, 0.9586]], "relaxed_in": "r²SCAN", "starting_structure": "a calculated one from the Alexandria database"}, "ground_state": {"method": "r²SCAN", "program": "dft", "energy_above_hull_meV_per_atom": 55, "magnetic_order": "none"}, "notes_on_the_results": {"notes": ["The bands are r²SCAN's, corrected by a fit to HSE06's own levels at 34 k-points. Near the edges the fit misses a point that is left out of it by about 3 meV, on average.", "The bands have a gap of 1.52 eV, against a gap of 1.09 eV in r²SCAN with spin–orbit coupling.", "Within 0.3 eV of their top, the valence bands have maxima at Γ (one valley), at Γ (one valley, 0.14 eV lower), at the zone-boundary point k = (0, 0, 1.5) (one valley, in one spin–orbit branch, 0.15 eV lower), at Γ (one valley, 0.17 eV lower) and further off at other points. Here k is in the reciprocal axes of the conventional cell. Valleys with a barrier of under 15 meV between them count as one. Where the coupling parts the spins, a valley that is named for a point may lie beside it.", "At 900 K and light doping, the undoped crystal's own electrons and holes shrink the second set's values, which then hang on the gap.", "The undoped values hang on the gap, and the coefficient above all on the assumption that electrons and holes have the same relaxation time. At 900 K they hold only for a perfect crystal, since a real one's defects can outnumber so few carriers. At 900 K the coefficient can be tens of μV/K off, since the sums count no state over 18 kT from the Fermi level. At 300 and 600 K the gap is too wide for the sums to give them.", "The highest power factor is sought among the dopings of 10¹⁷ to 10²¹ per cm³ that give the coefficient the carriers' own sign, and leave the Fermi level within 0.5 eV of the gap. At 300, 600 and 900 K it is still rising at one of those limits.", "The remaining notes are on the crystal's structure and ground state.", "At its size, the gap in r²SCAN is typically 20 to 40% too narrow, by our tests, and can be under half the real one."]}, "run_times": {"this_property": ["r²SCAN+SOC single point with band energies, 6 runs (14 atoms, 3×3×3 k-mesh): from 12 s (bands at 4 k-points) to 46 s (bands at 77 k-points) on 16 vCPUs (Intel Xeon), summing to 2.5 min.", "Gaussian-process model of a hybrid's correction to the bands, 3 runs: 1 to 3 s each on 4 vCPUs (Intel Xeon), summing to 6 s.", "HSE06+SOC single point with band energies, 2 runs (14 atoms, 16 k-points, light settings): 7.6 min (bands at 12 k-points) and 13 min (bands at 18 k-points) on 16 vCPUs (Intel Xeon).", "BoltzTraP2, band interpolation and Boltzmann transport (14 atoms, 28 bands, 118 irreducible k-points): 12 s on 4 vCPUs (Intel Xeon).", "BoltzTraP2, band interpolation and search for valleys (14 atoms, 28 bands, 118 irreducible k-points): 10 s on 4 vCPUs (Intel Xeon).", "Together these used 6.2 vCPU-hours."]}}